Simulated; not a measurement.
{"formula": "LaScIr4", "space_group": "F-43m", "property": "Bader charges", "method": {"name": "r²SCAN, with Bader's analysis of the density", "program": "our DFT code", "known_error": "In our tests on over 100 crystals, our DFT code's and VASP's mean charges of an element differed by 0.01 e in the median, and by about 0.3 e at most, in perchlorates, where our DFT code's match a calculation with all the electrons."}, "notes": ["A Bader charge is not an oxidation state: in a salt it's usually smaller, and in an alloy it also counts how the atoms share the space.", "Our own script averages the atoms' charges, and gives any maximum of the density on a bond between two like atoms of a non-metal or metalloid to those atoms.", "Electrons between the atoms, as in an electride, count as an atom's unless the density has a maximum there.", "The values leave out spin–orbit coupling."], "caution": "The crystal's structure or ground state is in some doubt; see the notes after the results.", "values": {"mean_charges_e": {"La": 1.45, "Sc": 1.67, "Ir": -0.78}, "mean_basin_volumes_Å3": {"La": 18.4, "Sc": 11.1, "Ir": 19.5}}, "structure": {"cell": {"a": 7.549}, "sites": [["La", "4a", 0, 0, 0], ["Sc", "4c", 0.25, 0.25, 0.25], ["Ir", "16e", 0.6244, 0.6244, 0.6244]], "relaxed_in": "r²SCAN", "starting_structure": "a calculated one from the Alexandria database"}, "ground_state": {"method": "r²SCAN", "program": "our DFT code", "energy_above_hull_meV_per_atom": 89, "magnetic_order": "none"}, "notes_on_the_results": {"notes": ["The remaining notes are on the crystal's structure and ground state.", "Spin–orbit coupling takes the ground state's density of states at the Fermi level from 0.47 to 0.71 per eV per atom. So large a change may come from a sharp peak, and is then unreliable."]}, "run_times": {"this_property": ["Our DFT code, r²SCAN single point with Bader charges (6 atoms, 9×9×9 k-mesh): 13 s on 4 vCPUs (Intel Xeon)."]}}